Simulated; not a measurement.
{"formula": "Na3NpZr2N6", "space_group": "C2/m", "property": "band gap", "method": {"name": "HSE06, without phonons or spin–orbit coupling, but for the values that name the coupling", "program": "dft", "known_error": "In our three tests on gaps that end in an empty f level, HSE06 without spin–orbit coupling lay 0 to 1.1 eV above the measured optical gap."}, "notes": ["The change that spin–orbit coupling makes to the gap is from HSE06 made self-consistent with it.", "Coordinates of k are in the reciprocal axes of the conventional cell."], "structure": {"cell": {"a": 5.728, "b": 9.931, "c": 5.955, "beta": 108.73}, "sites": [["Na", "2a", 0, 0, 0], ["Na", "4g", 0, 0.3328, 0], ["Np", "2d", 0, 0.5, 0.5], ["Zr", "4h", 0, 0.1668, 0.5], ["N", "4i", 0.2449, 0, 0.6894], ["N", "8j", 0.2232, 0.3403, 0.6911]], "relaxed_in": "r²SCAN", "starting_structure": "a calculated one from the Alexandria database"}, "values": {"band_gap_eV": 1.96, "gap_type": "indirect", "valence_top_at": "zone-boundary point k = (0, 1, 0)", "conduction_bottom_at": "zone-boundary point k = (0, 1, 0.5)", "least_direct_gap_eV": 2.05, "least_direct_gap_at": "zone-boundary point k = (0.5, 0.5, −0.5)", "band_gap_with_spin_orbit_eV": 1.92, "least_direct_gap_with_spin_orbit_eV": 2.01}, "ground_state": {"method": "r²SCAN", "program": "dft", "energy_above_hull_meV_per_atom": 28, "band_gap_eV": 0.77, "band_gap_with_spin_orbit_eV": 0.63, "magnetic_order": "none"}, "run_times": {"this_property": ["HSE06 single point with band energies, 2 runs (12 atoms): 25 s (3×3×3 k-mesh, bands at 3 k-points) and 79 s (100 k-points, bands at 6 k-points) on 16 vCPUs (Intel Xeon).", "HSE06+SOC single point with band energies (12 atoms, 3×3×3 k-mesh, bands at 3 k-points): 2.9 min on 16 vCPUs (Intel Xeon).", "Together these used 75 vCPU-minutes."]}}